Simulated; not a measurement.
{"formula": "Eu", "space_group": "P6_3/mmc", "property": "Mössbauer parameters", "of": {"nucleus": "151Eu"}, "method": {"name": "r²SCAN", "program": "dft", "known_error": "In our tests its isomer shifts missed 26 measured ones by 1.3 mm/s on average, of a range of 14."}, "notes": ["The parameters are for atoms at rest. Velocities are for the γ ray of 21.54 keV. The coupling is eQVzz, for the ground level's tabulated quadrupole moment Q of +903 mb (Stone, IAEA, INDC(NDS)-0833, 2021).", "The isomer shift is against EuF₃, from the density at the nucleus by a straight line that is fitted to the measured shifts of 26 sites. It spreads the shifts of Eu(II) about half as widely again as they are measured. For Eu(III) it has held only in oxides and a fluoride. Beside Cl and Br, r²SCAN left that ion partly divalent, and its shift 4 mm/s too low. We haven't compared this nucleus's calculated couplings with measured ones.", "Spin–orbit coupling is left out, which can move the gradients at and beside Eu. In our tests it moved some heavy elements' by next to nothing, and Bi's in Bi₂Se₃ by over half.", "The gradients are those of the magnetic state, whose order, uneven filling of the orbitals or slight distortion can give a site a gradient or an asymmetry that the structure's symmetry forbids.", "In a metal, Eu that is really trivalent or of intermediate valence can come out too nearly divalent, with a shift that is several mm/s too low.", "The remaining notes are on the crystal's structure and ground state.", "r²SCAN puts Eu's filled 4f levels too high, which narrows the gap of a compound of divalent Eu or closes it, and its volume can be 5% too small.", "r²SCAN can choose the wrong magnetic order in a metal."], "caution": "The crystal's structure or ground state is in some doubt; see the notes after the results.", "values": {"sites": {"Eu": {"isomer_shift_mm_per_s": -6.0, "quadrupole_coupling_mm_per_s": 2.36, "Vzz_1e21_V_per_m2": 1.88, "asymmetry": 0.02, "Vzz_axis": "along c"}}}, "structure": {"cell": {"a": 3.943, "c": 6.345}, "sites": [["Eu", "2c", "1/3", "2/3", 0.25]], "relaxed_in": "r²SCAN", "starting_structure": "a calculated one from the Materials Project"}, "ground_state": {"method": "r²SCAN", "program": "dft", "energy_above_hull_meV_per_atom": 7, "magnetic_order": "antiferromagnetic"}, "notes_on_the_results": {"notes": ["No hyperfine field is given, since in our tests at Eu and Gd its contact part was 3 to 8 times the whole measured field.", "The remaining notes are on the crystal's structure and ground state.", "The crystal's relaxation began in space group Cmcm with 2 atoms in the primitive cell, and ended within 0.03 Å of the higher symmetry of space group P6_3/mmc.", "In its magnetic order, a distortion shifts atoms by up to 0.08 Å, which is averaged out in the structure that is given.", "r²SCAN puts another form of this element lower, and its energy above the hull is measured from that."]}, "run_times": {"this_property": ["r²SCAN single point with electric field gradients, 2 runs (4 atoms, spin-polarised): 84 s (2,304 k-points) and 2.9 min (6,272 k-points) on 16 vCPUs (AMD EPYC)."]}}